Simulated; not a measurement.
{"formula": "Zr2As", "space_group": "I4/mmm", "property": "Bader charges", "method": {"name": "r²SCAN, with Bader's analysis of the density", "program": "our DFT code", "known_error": "In our tests on over 100 crystals, our DFT code's and VASP's mean charges of an element differed by 0.01 e in the median, and by about 0.3 e at most, in perchlorates, where our DFT code's match a calculation with all the electrons."}, "notes": ["Sites are numbered by element in the order of the structure's list, and are given only where an element's atoms differ by 0.05 e or more.", "A Bader charge is not an oxidation state: in a salt it's usually smaller, and in an alloy it also counts how the atoms share the space.", "Our own script averages the atoms' charges, and gives any maximum of the density on a bond between two like atoms of a non-metal or metalloid to those atoms.", "Electrons between the atoms, as in an electride, count as an atom's unless the density has a maximum there."], "caution": "The crystal's structure or ground state is in some doubt; see the notes after the results.", "values": {"mean_charges_e": {"Zr": 0.95, "As": -1.91}, "charges_of_unlike_sites_e": {"Zr1": 0.63, "Zr2": 1.28}, "mean_basin_volumes_Å3": {"Zr": 16.8, "As": 25.5}}, "structure": {"cell": {"a": 3.942, "c": 15.228}, "sites": [["Zr", "4c", 0, 0.5, 0], ["Zr", "4e", 0, 0, 0.1793], ["As", "4e", 0, 0, 0.3621]], "relaxed_in": "r²SCAN", "starting_structure": "a calculated one from the Alexandria database"}, "ground_state": {"method": "r²SCAN", "program": "our DFT code", "energy_above_hull_meV_per_atom": 43, "magnetic_order": "none"}, "notes_on_the_results": {"notes": ["The remaining notes are on the crystal's structure and ground state.", "Another structure of this formula, one built by analogy with a form of Hf₂As, in space group Pnnm, lies 41 meV per atom below the crystal."]}, "run_times": {"this_property": ["Our DFT code, r²SCAN single point with Bader charges (6 atoms, 800 k-points): 34 s on 4 vCPUs (Intel Xeon)."]}}